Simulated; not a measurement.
{"formula": "ScPd3Ga", "space_group": "Cmcm", "property": "relaxed structure and formation energy", "method": {"name": "r²SCAN", "program": "dft", "known_error": "On alloys and other crystals with few anions or none in our tests, it missed measured formation enthalpies by 0.05 eV per atom and volumes by 1.5% on average. Its competing phases and elements may have used any of our builds. Put on one zero, their energies agreed within 0.13 meV per atom in nine of ten, but about one magnetic run in fifty ended in another state."}, "notes": ["A learned potential took the relaxation's first steps, and DFT finished it. No distortion of lower symmetry was looked for, except any that an order of spins or orbitals brings, so the crystal may be unstable against one.", "The hull is built from a list of measured and predicted phases of these elements, in the same method. Most of those were relaxed by a learned potential and then loosely by DFT, which in a few left the potential's cell as it was.", "In our tests the cohesive energies of 22 transition metals missed by 0.4 eV per atom on average, and a compound carries its elements' errors in proportion.", "The states at the Fermi level are averaged over about 0.1 eV.", "A label such as Pd1 counts that element's sites, in the structure's order.", "The formation energy is relative to hcp Sc (ferromagnetic in r²SCAN, unlike the real metal; the moments lower that metal by about 40 meV per Sc atom), fcc Pd (ferromagnetic in r²SCAN, unlike the real metal; the moments lower that metal by about 10 meV per Pd atom) and α-Ga.", "Our list of phases has no other structure of this formula, so none was compared."], "caution": "Some of these results are doubtful; see the notes after them.", "values": {"formation_energy_eV_per_atom": -0.794, "energy_above_hull_meV_per_atom": 53, "cohesive_energy_eV_per_atom": 4.63, "band_gap_eV": 0.0, "states_at_fermi_level_per_eV_per_atom": 0.43, "unenhanced_sommerfeld_coefficient_mJ_per_K2_per_mol_of_atoms": 1.02, "density_g_per_cm3": 9.19, "volume_Å3_per_atom": 15.68, "magnetic_order": "none", "dimensions_of_bonding": 3, "is_polar": false, "nearest_neighbours_Å": {"Pd–Ga": 2.61, "Sc–Pd": 2.65}, "neighbours": {"Sc": "9 Pd (8 at 2.65 to 2.75 and 1 at 3.14 Å) and 5 Ga (1 at 3.20 and 4 at 3.21 Å)", "Pd1": "3 Ga (2 at 2.61 and 1 at 2.99 Å), 2 Sc at 2.68 Å and 5 Pd (2 at 2.83, 2 at 2.86 and 1 at 2.93 Å)", "Pd2": "4 Sc (2 at 2.74 and 2 at 2.75 Å), 4 Ga (2 at 2.79 and 2 at 2.83 Å) and 6 Pd (1 at 2.93, 1 at 2.95 and 4 at 3.21 Å)", "Pd3": "2 Ga at 2.61 Å, 3 Sc (2 at 2.65 and 1 at 3.14 Å) and 5 Pd (2 at 2.86, 2 at 2.87 and 1 at 2.95 Å)", "Ga": "9 Pd at 2.61 to 2.99 Å and 5 Sc (1 at 3.20 and 4 at 3.21 Å)"}, "lowest_mixture_of_other_formulas": [{"formula": "Sc2Pd5Ga", "space_group": "Pbam", "share_of_atoms": 0.533, "formation_energy_eV_per_atom": -0.89, "structure_is_from": "Alexandria"}, {"formula": "ScPd5Ga2", "space_group": "I4/mmm", "share_of_atoms": 0.267, "formation_energy_eV_per_atom": -0.779, "structure_is_by_analogy": true}, {"formula": "ScPd3Ga2", "space_group": "P6_3/mmc", "share_of_atoms": 0.2, "formation_energy_eV_per_atom": -0.824, "structure_is_by_analogy": true}], "energy_above_that_mixture_meV_per_atom": 53}, "structure": {"cell": {"a": 4.555, "b": 15.199, "c": 4.531}, "sites": [["Sc", "4c", 0, 0.1486, 0.25], ["Pd", "4c", 0, 0.5556, 0.25], ["Pd", "4c", 0, 0.7482, 0.25], ["Pd", "4c", 0, 0.9422, 0.25], ["Ga", "4c", 0, 0.359, 0.25]], "relaxed_in": "r²SCAN", "before_relaxation": {"source": "a calculated one from the Alexandria database", "space_group": "Cmcm", "cell": {"a": 4.585, "b": 15.363, "c": 4.568}, "sites": [["Sc", "4c", 0, 0.1487, 0.25], ["Pd", "4c", 0, 0.5558, 0.25], ["Pd", "4c", 0, 0.7485, 0.25], ["Pd", "4c", 0, 0.9423, 0.25], ["Ga", "4c", 0, 0.3584, 0.25]]}}, "notes_on_the_results": {"notes": ["In a separate calculation of its elastic constants at 0 K, a strain lowered the structure's energy, so it came out mechanically unstable. These values are for it undistorted.", "No lower state came from starting with parallel or opposed spins."]}, "run_times": {"relaxation_and_ground_state": ["The learned potential PET-MAD, first guess at the structure, which DFT may not use (10 atoms): 13 s on 4 vCPUs (AMD EPYC).", "r²SCAN single point, 9 runs (10 atoms): from 8 s (75 k-points, spin-polarised) to 28 s (224 k-points, spin-polarised, light settings) on 4 vCPUs (AMD EPYC), summing to 2.5 min.", "r²SCAN single point, 4 runs (20 atoms, spin-polarised, light settings): from 12 s (112 k-points) to 24 s (144 k-points) on 16 vCPUs (AMD EPYC), summing to 69 s.", "r²SCAN relaxation, 2 runs (10 atoms): 13 s (280 k-points, 6 steps) and 17 s (576 k-points, 4 steps) on 16 vCPUs (AMD EPYC).", "r²SCAN single point with band energies (10 atoms, 270 k-points, bands at 262 k-points): 12 s on 16 vCPUs (AMD EPYC).", "Together these used 40 vCPU-minutes."]}}